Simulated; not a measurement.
{"formula": "Hf4CoPt", "space_group": "I422", "property": "magnetic ground state among collinear orders", "method": {"name": "r²SCAN", "program": "dft", "known_error": "On metals of V to Ni other than oxides and halides in our tests, it told rightly whether a magnet has a net moment or is an antiferromagnet in 82 of 96, made strong magnets' net moments 14% too large on average, and gave moments to 13 of 22 that have no magnetic order. Its competing phases and elements may have used any of our builds. Put on one zero, their energies agreed within 0.13 meV per atom in nine of ten, but about one magnetic run in fifty ended in another state."}, "notes": ["The moments are spins alone, and a site's is that within a sphere whose radius is about 0.4 of its atom's shortest bond.", "The values with spin–orbit coupling rest on a further run, with no atom moved and the spins started along c. All the others leave it out.", "r²SCAN puts the magnetic metals Cr, Fe and Co too low in energy beside many of their compounds, so one that has been made can seem unstable, most of all where that element is among its competing phases.", "Plain r²SCAN's moments in the antiferromagnetic metals that we tested were about right where the measured ones are large, but 1 to 2 μB too high where those are about 2 μB or less. Plain r²SCAN also gives moments, small or large, to many metals that have no magnetic order."], "caution": "Some of these results are doubtful; see the notes after them.", "values": {"magnetic_order": "antiferromagnetic", "kind_of_order_is_decided_in_this_method": true, "net_moment_μB_per_formula_unit": 0.0, "site_moments_μB": {"Hf": [0.04, -0.04, 0.0], "Co": [0.93, -0.93]}, "with_spin_orbit": {"sizes_of_spin_moments_μB": {"Co": 0.88}}, "without_it_on_the_same_k_points": {"sizes_of_spin_moments_μB": {"Co": 0.91}}, "list_of_orders": [{"order": "the ground state's order (spins opposed in half of the Co–Co pairs at 5.31 Å, all at 5.46 Å and all at 6.44 Å)", "energy_meV_per_magnetic_atom": -3.5}, {"order": "parallel spins", "energy_meV_per_magnetic_atom": 0}, {"order": "spins opposed in half of the Co–Co pairs at 5.31 Å, none at 5.46 Å and all at 6.44 Å", "energy_meV_per_magnetic_atom": 1.5}, {"order": "spins opposed in half of the Co–Co pairs at 5.31 Å, all at 5.46 Å and half at 6.44 Å", "energy_meV_per_magnetic_atom": 13.0}, {"order": "spins opposed in all of the Co–Co pairs at 5.31 Å, none at 5.46 Å and none at 6.44 Å", "energy_meV_per_magnetic_atom": 24}]}, "structure": {"cell": {"a": 6.442, "c": 5.484}, "sites": [["Hf", "8j", 0.168, 0.668, 0.25], ["Co", "2a", 0, 0, 0], ["Pt", "2b", 0, 0, 0.5]], "relaxed_in": "r²SCAN", "starting_structure": "a calculated one, made by putting other elements into a structure from the Materials Project or the Crystallography Open Database and relaxing it with the learned potential PET-OMat"}, "ground_state": {"method": "r²SCAN", "program": "dft", "energy_above_hull_meV_per_atom": 70}, "notes_on_the_results": {"notes": ["By their coarse meshes of k-points, the list's energies can be several meV off.", "Spins are opposed in half of the Co–Co pairs at 5.32 Å and in all at 5.48 Å. The spins form (111) layers 1.8 Å apart, two up and two down.", "This is the lowest state found from eight collinear starts. The list's distances and energies, per Co, are from rougher runs with fewer k-points, on the structure relaxed from parallel spins. With the two compared states relaxed and with the full k-points, this state lies 5.2 meV per Co below parallel spins. The list leaves out further states, from +13.9 up."]}}